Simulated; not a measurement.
{"formula": "ScCu", "space_group": "Cmcm", "property": "optical response and colour of a metal", "method": {"name": "r²SCAN", "program": "dft", "known_error": "In our tests on 21 metals, its reflectance near 633 nm missed the measured one by 4 percentage points in the median, but by 19 to 28 in copper, TiN and AuAl₂, and in an earlier test by 38 in VN."}, "notes": ["The spectrum is that of independent particles, without local fields or spin–orbit coupling. The free electrons' damping isn't calculated, but taken as 0.1 eV. The transitions between bands are smeared by 0.1 eV, and their lifetimes, which would smooth peaks and dips, are left out.", "A reflectance is a flat surface's at normal incidence, and the colour is that of its mirror reflection in daylight. They and ε are means over polarisations. The film is free-standing and has that mean ε, and the sunlight is AM1.5G. The sphere is far smaller than the wavelength, and a value for a range is a mean over photon energy.", "r²SCAN puts the filled d bands of Cu too high, so any transitions from them begin too low, in a true metal by some tenths of an eV.", "The lowest plasmon is taken as the first energy at which ε₁ rises through zero with an ε₂ under 2, or under 5 if that zero is sharp. The strongest peak of energy loss can lie far higher. Over 8 eV ε₁ often grazes zero, so the plasmon can be many eV wide, and another zero could have counted. Its energy hasn't been tested against measurement."], "structure": {"cell": {"a": 3.27, "b": 9.97, "c": 4.299}, "sites": [["Sc", "4c", 0, 0.1417, 0.25], ["Cu", "4c", 0, 0.425, 0.25]], "relaxed_in": "r²SCAN", "starting_structure": "a calculated one from the Alexandria database"}, "values": {"unscreened_plasma_energy_of_free_electrons_eV": 3.52, "least_unscreened_plasma_energy_over_polarisations_eV": 2.83, "polarisation_of_plasmon_and_onset": "along a", "lowest_plasmon_eV": 13.03, "interband_onset_eV": null, "reflectance_percent": {"450 nm": 40, "550 nm": 52, "633 nm": 64, "650 nm": 65}, "permittivity_at_633_nm": {"ε1": -9.0, "ε2": 11}, "interband_ε2": {"0.5 eV": 93, "0.75 eV": 64, "1 eV": 36, "1.25 eV": 34, "1.5 eV": 21, "2 eV": 10, "3 eV": 9.4, "5 eV": 5.8}, "plasmonic_quality_−ε1/ε2_at_633_nm": 0.81, "colour_CIELAB": {"L*": 78, "a*": 4, "b*": 13, "C*": 13}, "sunlight_absorbed_by_an_opaque_piece_percent": 39, "daylight_through_a_10_nm_film_percent": 42, "width_of_hyperbolic_range_eV": 0.0, "absorption_of_a_small_sphere_in_water_um2_per_um3": {"400 to 700 nm": 25, "700 to 1350 nm": 5.4}, "mean_interband_ε2_from_800_to_2500_nm": 47}, "ground_state": {"method": "r²SCAN", "program": "dft", "energy_above_hull_meV_per_atom": 31, "magnetic_order": "none"}, "notes_on_the_results": {"notes": ["The free electrons' plasma energy is 3.52 eV (3.9 along a, 2.8 along b and 3.7 along c). The plasmon is given for light polarised along a, where the crystal conducts best. That polarisation's ε₁ first rises through zero at 2.72 eV, but with an ε₂ of 8.5 that is too damped to count as a plasmon. The lowest zero that is sharp, or has little loss, is the plasmon at 13.03 eV.", "Up to 8 eV, the mean ε₂ of the transitions between bands has local peaks of 95 at 0.5 eV, 10 at 3.5 eV and 7.9 at 5.4 eV. For light polarised along a, the ε₂ of the transitions between bands is already over 1 at 0.3 eV, the lowest energy that is looked at, so no onset is given. A clear window, in which it stays under 1 just above the plasmon, is looked for only where the plasmon lies under 5 eV.", "At 633 nm, by axis, ε is −8.6 + 14i along a, −15 + 9.9i along b and −3.6 + 8.9i along c. Depending on the polarisation, it reflects 63% along a, 77% along b and 51% along c, a contrast of 26 points.", "The absorption of a small sphere of it in water has no strong, clear peak between 0.5 and 5 eV, but rises to 69 μm² per μm³ by 5 eV. The sphere's plasmon needs ε₁ near −3.5 and a small ε₂.", "From 2.14 eV to 4.07 eV, ε₁ is negative for one polarisation and positive for another, and that is the widest of several such stretches. But to count as hyperbolic it has to be larger in size than ε₂ in both, and no such range is 0.05 eV wide. Within that stretch it comes nearest at 2.64 eV, where ε is −1.3 + 7.5i along a, −2.4 + 7.1i along b and 3.2 + 9.5i along c.", "The remaining notes are on the crystal's structure and ground state.", "The crystal lies 31 meV per atom above another structure of this formula, a measured one (COD 1523972) in space group Pm-3m."]}, "run_times": {"this_property": ["r²SCAN single point with independent-particle optics (4 atoms, 900 k-points, 450-point k-mesh for the optics, 64 bands, k·p interpolation between the k-points): 50 s on 4 vCPUs (Intel Xeon)."]}}